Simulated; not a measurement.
{"formula": "Bi4Ti3O12", "space_group": "Pc", "property": "point defect", "of": {"defect": "Nb on Ti's site", "site": ["Ti", "2a", 0.8346, 0.252, 0.49]}, "method": {"name": "HSE06 supercell at one k-point, with the atoms held where r²SCAN left them after a search in PBEsol, and corrected for its size", "program": "VASP 6.6.1, with our DFT code for the band gap and the permittivities, and pydefect 0.10.1 for the correction", "known_error": "Twenty donors' levels were 0.13 eV from measured ones on average, but the eight deeper than 0.1 eV were 0.3 off and the worst 1.2."}, "notes": ["Charges from +1 to −1 were calculated, in a supercell of 152 atoms whose images lie 10.9 Å apart. There, at one mean-value k-point, away from Γ, VASP relaxed twelve defect structures with PBEsol, and then, with r²SCAN, the best at each charge that the defect held. A relaxation stops, often at its first step in the second functional, once it is predicted to gain under 4 meV more in the first or 8 meV in the second, and that gain is counted. One that runs out of steps may have up to 50 meV left. The size correction (after Kumagai and Oba) uses a static permittivity of 51 to 102 by axis. Of three sites it is on the one that is lowest at a charge of +1, by 0.14 and 0.20 eV in PBEsol. Its other charges were started only there, and on another site its levels may differ.", "Only the nearest neighbours are listed, so longer bonds may be left out.", "In such a compound of Bi and Ti, HSE06's gap may be too wide as well as too narrow, and the levels' depths err with it.", "The remaining notes are on the crystal's structure and ground state.", "With spin–orbit coupling a gap in r²SCAN is usually too narrow, so it needn't be nearer the real one than the gap without."], "caution": "Some of these results are doubtful; see the notes after them.", "structure": {"cell": {"a": 16.789, "b": 5.41, "c": 5.464, "beta": 99.33}, "sites": [["Bi", "2a", 0, 0.227, 0], ["Bi", "2a", 0.154, 0.2712, 0.5815], ["Bi", "2a", 0.4459, 0.2464, 0.7437], ["Bi", "2a", 0.7114, 0.25, 0.8803], ["Ti", "2a", 0.3225, 0.2508, 0.2317], ["Ti", "2a", 0.5814, 0.2524, 0.3573], ["Ti", "2a", 0.8346, 0.252, 0.49], ["O", "2a", 0.0782, 0.4896, 0.8176], ["O", "2a", 0.0784, 0.01, 0.3177], ["O", "2a", 0.2183, 0.3041, 0.1861], ["O", "2a", 0.3347, 0.0352, 0.5378], ["O", "2a", 0.3584, 0.4838, 1.0006], ["O", "2a", 0.4656, 0.1856, 0.348], ["O", "2a", 0.5661, 0.4633, 0.6677], ["O", "2a", 0.6004, 0.0267, 0.1244], ["O", "2a", 0.6983, 0.3229, 0.4671], ["O", "2a", 0.8001, 0.0282, 0.2177], ["O", "2a", 0.8276, 0.4515, 0.8026], ["O", "2a", 0.9397, 0.191, 0.5527]], "relaxed_in": "r²SCAN", "starting_structure": "a calculated one from the Materials Project"}, "values": {"host_band_gap_eV": 3.83, "stable_charges": null, "transition_levels": [{"charges": "+1/0", "above_valence_band_eV": null, "below_conduction_band_eV": null}]}, "ground_state": {"method": "r²SCAN", "program": "our DFT code", "energy_above_hull_meV_per_atom": 0, "magnetic_order": "none"}, "notes_on_the_results": {"notes": ["VASP then ran HSE06 on two of the defect's structures and on the perfect cell, with the atoms held. Those are the states that were stable in r²SCAN or might become so, with any other spin that lay lowest in PBEsol but that neither of the two could hold, and the hybrid hasn't tested any other charge. The valence-band top is the perfect cell's highest level, moved by r²SCAN's step from its k-point to the true top, and the gap of 3.8 eV is HSE06's by our DFT code. These values leave out spin–orbit coupling, which narrows the ground state's gap by 0.13 eV.", "The study in r²SCAN has these doubts. An electron traps itself beside it by 0.24 eV, and in the perfect crystal by 0.25 eV, so the defect hardly binds it, and the energy and levels at a charge of 0 aren't counted. The hybrid ran only on its structures, so a level beside a charge of 0 isn't settled here either.", "As the Fermi level rises through the gap, the defect's charge seems to go from +1 to 0. (+1/0) isn't settled, and came out 3.46 eV above the valence-band top and 0.37 eV below the conduction-band bottom. No negative state was found to be stable in the gap (but no starting structure put a second electron into the first one's distortion).", "Counting from the valence-band top, the study from r²SCAN's energies, in the same gap, has (+1/0) at 3.59 eV. That study's energy at a charge of 0 isn't plain r²SCAN's, whose self-interaction tends to spread a carrier. The trapped electron's energy is taken from its orbital, as calculated in the same structure without that carrier. Not all of that study's levels are settled.", "At a charge of +1, it has 5 O at 1.85 to 2.11 Å, where Ti had 5 O at 1.77 to 2.10 Å. At a charge of 0, with one unpaired electron and 62% of the atoms' spin on one Nb, it has 5 O at 1.85 to 2.09 Å, where Ti had 5 O at 1.77 to 2.10 Å.", "Where Nb has a partly filled d or f shell, its levels are less sure, since its structures and spins come from semilocal functionals, and a hybrid too can misplace such a shell. At a charge of −1 the extra electrons spread widely from each of the search's usual starting structures that settled in PBEsol, whose conduction band lies too low. So four distorted starting structures were relaxed again at a k-point where that band lies 0.23 eV higher. None gave a settled structure with those electrons localised in the gap. A DX centre isn't ruled out.", "The remaining notes are on the crystal's structure and ground state.", "The ground state's band edges weren't searched for again with spin–orbit coupling, so its gap with that may be too wide.", "Without spin–orbit coupling, a wide gap in r²SCAN of an oxide of Bi is typically within about 10% of the measured edge of absorption."]}, "run_times": {"this_property": ["Our DFT code, r²SCAN single point (38 atoms, 24 k-points): 41 s on 4 vCPUs (AMD EPYC).", "Our DFT code, HSE06 single point with band energies (38 atoms, 30 k-points, bands at 4 k-points): 5.2 min on 32 vCPUs (AMD EPYC).", "Our DFT code, r²SCAN single point with band energies (38 atoms, 50 k-points, bands at 4 k-points): 23 s on 16 vCPUs (AMD EPYC).", "Our DFT code, r²SCAN DFPT Γ-point phonons, permittivity and Born charges with their ground state (38 atoms, 40 k-points, further k-points of its own for the field's response): 6.8 min on 16 vCPUs (AMD EPYC).", "Our DFT code, r²SCAN DFPT Γ-point phonons with their ground state (38 atoms, 120 k-points): 25 min on 16 vCPUs (AMD EPYC).", "pydefect, finite-size charge corrections, 21 runs: 2 to 8 s each on 4 vCPUs, summing to 83 s.", "Its runs, timed or not, include those on the perfect crystal, and the semilocal search for the defect's structures."]}}